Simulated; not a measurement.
{"material": "amorphous Sb₃₄Ge₁₇Se₄₉", "nominal_atomic_percent": {"Ge": 17.0, "Sb": 34.0, "Se": 49.0}, "how_its_cells_were_made": "A learned potential (a NEP) cooled 6 melts of about 100 atoms (starting temperature 1200 K) at 0.7 K/ps, under 0.3 GPa, and another, PET-MAD, annealed them. VASP, in r²SCAN+rVV10 without spin, then relaxed each glass's atoms and volume at 0 K. The melts were cooled under a load, which was chosen to bring six trial glasses near their measured densities. So fast a quench leaves more disorder than a real glass has, and the composition may really crystallise or unmix.", "cell": "Number 6 of 6. One cell's values scatter about the glass's.", "atoms_in_the_cell": {"Ge": 17, "Sb": 34, "Se": 49}, "structure": {"method": "A learned potential's quench, last relaxed in r²SCAN+rVV10 by our DFT code.", "cubic_cell_side_angstrom": 14.355, "positions_angstrom": {"Ge": [[7.75, 9.42, 1.64], [4.35, 10.59, 14.11], [14.35, 7.53, 2.31], [11.93, 4.92, 5.06], [10.94, 3.67, 10.36], [0.85, 5.88, 3.92], [13.9, 2.7, 3.23], [11.02, 11.31, 5.9], [6.98, 10.06, 10.03], [7.54, 10.38, 7.37], [4.04, 9.99, 2.11], [3.91, 9.81, 8.42], [7.6, 3.33, 12.35], [6.43, 5.81, 0.49], [6.05, 7.95, 4.54], [2.94, 7.06, 4.24], [1.98, 11.15, 2.77]], "Sb": [[2.34, 13.4, 8.6], [2.68, 3.87, 9.84], [7.26, 3.65, 6.05], [10.5, 10.68, 1.21], [8.47, 12.7, 1.35], [1.68, 3.58, 14.33], [0.87, 0.96, 7.06], [0.2, 9.64, 4.07], [0.68, 10.63, 11.28], [13.46, 0.81, 9.56], [12.02, 6.02, 12.92], [10.5, 9.96, 12.74], [2.52, 13.88, 14.3], [13.15, 1.11, 12.66], [11.76, 9.05, 7.22], [9.27, 7.11, 9.93], [4.42, 2.55, 13.83], [9.84, 7.88, 5.36], [7.25, 13.7, 6.65], [10.47, 14.32, 0.01], [12.17, 12.55, 9.36], [4.86, 7.27, 8.52], [3.21, 9.31, 12.05], [1.18, 7.93, 14.28], [8.87, 0.55, 10.17], [5.62, 1.77, 9.22], [9.42, 7.34, 12.84], [7.42, 2.16, 1.99], [9.83, 13.67, 3.74], [4.88, 2.33, 5.07], [2.58, 0.58, 2.68], [7.97, 11.22, 12.33], [11.04, 5.31, 2.52], [1.14, 9.59, 8.6]], "Se": [[4.9, 12.89, 13.92], [5.2, 3.8, 1.71], [6.47, 9.4, 13.78], [13.76, 6.31, 5.75], [11.99, 7.74, 2.17], [7.46, 0.95, 12.4], [3.75, 7.61, 2.02], [12.12, 12.35, 4.04], [8.5, 4.11, 10.25], [10.68, 13.25, 7.36], [10.28, 13.03, 11.26], [1.64, 3.68, 3.84], [4.83, 0.47, 6.94], [5.15, 10.95, 6.71], [7.02, 13.24, 9.27], [5.39, 4.26, 12.14], [2.7, 12.9, 4.21], [13.47, 8.18, 12.72], [2.43, 9.06, 5.38], [0.47, 11.83, 7.42], [10.33, 5.44, 6.69], [4.67, 5.92, 5.3], [8.38, 3.82, 3.73], [10.23, 9.53, 9.3], [0.55, 2.97, 12.1], [1.2, 13.17, 11.03], [6.12, 0.53, 3.63], [12.28, 12.54, 0.34], [11.48, 2.27, 8.56], [1.15, 11.82, 0.65], [7.61, 7.81, 6.74], [6.12, 10.71, 2.99], [0.98, 3.42, 7.96], [12.53, 2.61, 5.16], [12.08, 5.78, 10.27], [2.66, 6.78, 9.66], [4.64, 10.96, 10.47], [14.35, 0.59, 2.31], [8.55, 1.6, 6.94], [9.02, 10.64, 4.8], [11.1, 2.74, 12.5], [13.03, 4.06, 1.45], [3.45, 1.23, 10.47], [4.79, 4.02, 8.23], [6.53, 7.69, 10.65], [7.55, 7.04, 2.54], [2.43, 5.85, 13.38], [10.68, 1.31, 2.27], [8.49, 4.3, 14.34]]}}, "density": {"method": "The volume that VASP's r²SCAN+rVV10 gave after the learned potential's quench.", "known_error": "It was about 4% under the measured density in 32 chalcogenide glasses and films.", "g_per_cm3": 5.19}, "thermal_conductivity": {"method": "Calculated by the harmonic theory of Allen and Feldman, in r²SCAN+rVV10 without spin, by our plane-wave PAW DFT code. That relaxed the cell's atoms again at its volume, to 0.003 eV/Å, and found its force constants by perturbation theory, at 300 eV and Γ. They were interpolated to 4×4×4 wavevectors. The long-ranged forces of the Born charges are left out in this cell, where the filled and empty levels at that k-point, which may be a defect's, lie within 0.5 eV, and the levels there are smeared by 0.05 eV. A mode's diffusivity sums its couplings to the others by the heat flux, and we gave that sum's delta function a Gaussian's standard deviation of 0.35 meV, which is four spacings of the lower half of the modes. The modes have Bose–Einstein statistics, and the structure is frozen at every temperature. Anharmonicity, the long free paths of sound waves, any electrons' heat and a film's interfaces are left out.", "known_error": "It usually reads low, and it failed its check on changes. For about 35 chalcogenide glasses and films at room temperature, it gave a median of about 0.75 of the measured value, and 0.6 to 1.15 for eight in ten. Most bulk selenides read about 0.7, as did Ge₂Sb₂Te₅, the best-measured film, while one laboratory's films and two Te-rich glasses mostly read high. It followed the changes among bulk Ge–Ga–Se glasses, but among like tellurides it did worse than assuming none. Other temperatures are unchecked, and many such glasses soften or crystallise below 600 K.", "cautions": ["Some of these results are doubtful; see the notes after them."], "at_300_k_w_per_m_k": 0.154, "along_x_y_and_z_at_300_k_w_per_m_k": [0.146, 0.178, 0.137], "by_temperature_w_per_m_k": {"100 K": 0.142, "150 K": 0.149, "200 K": 0.151, "250 K": 0.153, "300 K": 0.154, "400 K": 0.154, "500 K": 0.155, "600 K": 0.155}, "notes_on_the_results": {"cautions": ["In this cell, some interpolated modes away from Γ are imaginary, and are left out."]}}, "run_times": ["r²SCAN+rVV10 relaxation, perturbation theory and Allen–Feldman sums in our DFT code (100 atoms): 1,045 s on 16 vCPUs (AMD EPYC)."]}